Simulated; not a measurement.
{"formula": "Mg5MnAu6", "space_group": "Immm", "property": "orbital make-up of the electronic states", "method": {"name": "r²SCAN, with Löwdin's projections of the states", "program": "our DFT code", "known_error": "In our tests on 61 crystals, our DFT code and VASP agreed within 0.05 eV on a centre and 1 point on a share nine times in ten, but another choice of orbitals often changes a share by 10 to 60% of itself, and typically moves a centre by 0.1 eV, or by 0.3 for an early metal's d and 0.7 for a metal's p."}, "notes": ["Our DFT code projects the states on free atoms' orbitals, made orthogonal by Löwdin's method, and our own script averages over energy, so counts and shares are approximate.", "A shell's centre is the mean energy of the middle 80% of its filled states, over all its element's atoms, and its marks are the means around their 10% and 90% points. Its count includes its share of the bonds, so a formally empty shell has one too.", "Energies are from the Fermi level, and states are counted down to −12 eV. A shell may have gaps between its marks, so its centre is a mean and needn't be a level. Weight in a distant band can pull a mark far out, and the centre too.", "Densities of states are of both spins, and are converged to about 5%, except beside narrow peaks and in dips. Those at the Fermi level are averaged over about 0.1 eV, so beside a steep edge they take in its tail.", "These states are calculated without spin–orbit coupling, which would split Au 5d.", "The remaining notes are on the crystal's structure and ground state.", "r²SCAN can give a metal moments that are too large, or that the real one lacks, and can choose the wrong order."], "caution": "Some of these results are doubtful; see the notes after them.", "values": {"filled_shells": {"Mn 3d": {"electrons_per_atom": 5.5, "centre_eV": -3.6, "lower_mark_eV": -5.7, "upper_mark_eV": -2.0}, "Au 5d": {"electrons_per_atom": 9.8, "centre_eV": -5.09, "lower_mark_eV": -6.2, "upper_mark_eV": -3.8}}, "states_at_the_fermi_level_per_eV_per_atom": 0.29, "mean_states_per_eV_per_atom_in_ranges_from_the_fermi_level": {"−1.5 to 0 eV": 0.29, "−0.3 to 0 eV": 0.28, "0 to 0.3 eV": 0.29, "0 to 1.5 eV": 0.33}, "shares_at_the_fermi_level_percent": {"Mn 3d": 11, "Au 5d": 8, "the rest": 81}, "states_at_the_fermi_level_per_eV_per_atom_of_its_element": {"Mn 3d": 0.38, "Au 5d": 0.049}}, "structure": {"cell": {"a": 4.62, "b": 6.499, "c": 13.85}, "sites": [["Mg", "2a", 0, 0, 0], ["Mg", "4i", 0, 0, 0.3319], ["Mg", "4j", 0.5, 0, 0.1663], ["Mn", "2d", 0.5, 0, 0.5], ["Au", "4h", 0, 0.2439, 0.5], ["Au", "8l", 0, 0.2528, 0.1645]], "relaxed_in": "r²SCAN", "starting_structure": "a calculated one from the Alexandria database"}, "ground_state": {"method": "r²SCAN", "program": "our DFT code", "energy_above_hull_meV_per_atom": 8, "magnetic_order": "antiferromagnetic"}, "notes_on_the_results": {"notes": ["Within 1.5 eV of the Fermi level the density of states, per eV and atom and averaged over about 0.1 eV, is highest (0.38) at the upper end of that range. Within 1.5 eV of the Fermi level it is lowest (0.27) at the lower end of that range.", "The rest of the states lies in shells that aren't named, such as most elements' outer s, or in no orbital, as between the atoms. At the Fermi level it is so large that the named shells are a poor description. Most metals' empty p shells aren't projected on, so their neighbours' counts and shares take in part of that weight.", "The remaining notes are on the crystal's structure and ground state.", "The crystal's relaxation began in space group C2/m with 12 atoms in the primitive cell, and ended within 0.03 Å of the higher symmetry of space group Immm."]}, "run_times": {"this_property": ["Our DFT code, r²SCAN single point with density of states (24 atoms, 144 k-points, 968-point k-mesh for the density of states, spin-polarised): 2.8 min on 16 vCPUs (AMD EPYC)."]}}